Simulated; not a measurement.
{"formula": "C6H4Ag2N8", "space_group": "Pna2_1", "property": "spin–orbit splittings at the band edges", "method": {"name": "r²SCAN with spin–orbit coupling", "program": "dft", "known_error": "In our tests on 11 semiconductors with no atom heavier than tellurium, r²SCAN's split-off energies were typically 5% under the measured ones (in Carrier and Wei, arXiv:cond-mat/0403409), while its gaps are usually too narrow, and its spin splittings have had only one test against measurement (Sakano et al., arXiv:1205.3005)."}, "notes": ["The bands, and so the gap, were made self-consistent with spin–orbit coupling, with no atom moved.", "Coordinates of k are in the reciprocal axes of the conventional cell.", "The remaining notes are on the crystal's structure and ground state.", "r²SCAN makes azides too stable beside N₂. So an azide can seem stable though the real one would release energy by giving off N₂.", "The gap in r²SCAN+rVV10 is typically 20 to 30% too narrow, by our tests."], "caution": "The crystal's structure or ground state is in some doubt; see the notes after the results.", "values": {"r²SCAN_gap_without_the_coupling_eV": 1.92, "r²SCAN_gap_with_the_coupling_eV": 1.9, "valence_top_at": "near k = (0, 0.01, 0)", "conduction_bottom_at": "zone-boundary point k = (0, 0.5, 0.5)", "valence_spin_splitting_meV": 6, "conduction_spin_splitting_meV": 0}, "structure": {"cell": {"a": 12.65, "b": 3.493, "c": 19.871}, "sites": [["Ag", "4a", 0.1447, 0.1579, 0], ["Ag", "4a", 0.15, 0.7929, 0.3896], ["C", "4a", 0.1386, 0.6438, 0.6753], ["C", "4a", 0.1427, 0.3927, 0.7907], ["C", "4a", 0.1543, 0.9729, 0.1542], ["C", "4a", 0.1883, 0.7113, 0.6145], ["C", "4a", 0.1969, 0.9052, 0.2173], ["C", "4a", 0.1964, 0.4846, 0.7281], ["N", "4a", 0.0079, 0.6694, 0.0359], ["N", "4a", 0.0194, 0.2742, 0.8595], ["N", "4a", 0.0374, 0.3787, 0.7966], ["N", "4a", 0.0693, 0.305, 0.5036], ["N", "4a", 0.1101, 0.2265, 0.8917], ["N", "4a", 0.1491, 0.2803, 0.4725], ["N", "4a", 0.1889, 0.2986, 0.8491], ["N", "4a", 0.2103, 0.1219, 0.1032], ["H", "4a", 0.0558, 0.7122, 0.6817], ["H", "4a", 0.0734, 0.8957, 0.1426], ["H", "4a", 0.1461, 0.8384, 0.573], ["H", "4a", 0.1472, 0.7795, 0.2559]], "relaxed_in": "r²SCAN+rVV10", "starting_structure": "a measured one from the Crystallography Open Database"}, "ground_state": {"method": "r²SCAN+rVV10", "program": "dft", "energy_above_hull_meV_per_atom": 359, "magnetic_order": "none"}, "notes_on_the_results": {"notes": ["Without the coupling, neither edge is a threefold level that lies clear of the other bands, so no split-off energy is given.", "Spins at the valence edge: the next level's spin isn't opposed to the edge's. The edge and the nearest level with an opposed spin lie 6.2 meV apart. The edge lies 0.025 Å⁻¹ from Γ, where time reversal makes them meet, and 1.5 meV higher than the band there. At Γ the level is fourfold, or nearly, so no one linear coefficient describes it. In the directions that were tried, a step of 0.004 Å⁻¹ parts the two levels nearest the gap as an α of up to 0.09 eV Å would, which doesn't count.", "Spins at the conduction edge: the band's two branches lie within 1 meV of each other. At the zone-boundary point k = (0, 0.5, 0.5) the level is fourfold, or nearly, so no one linear coefficient describes it.", "The remaining notes are on the crystal's structure and ground state.", "Its volume ends 5% smaller than in the measured structure from which it began."]}, "run_times": {"this_property": ["r²SCAN single point, 2 runs (80 atoms): 19 s (12 k-points) and 85 s (54 k-points) on 16 vCPUs (Intel Xeon).", "r²SCAN single point with band energies, 2 runs (80 atoms, 12 k-points): 30 s (bands at 8 k-points) and 43 s (bands at 32 k-points) on 16 vCPUs (Intel Xeon).", "r²SCAN+SOC single point with band energies (80 atoms, 12 k-points, with a search for the band edges over many further k-points): 4.0 min on 16 vCPUs (AMD EPYC).", "Together these used 1.8 vCPU-hours."]}}